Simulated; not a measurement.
{"formula": "Ba4AsSeBr2", "space_group": "P2/m", "property": "relaxed structure and formation energy", "method": {"name": "r²SCAN+rVV10", "program": "dft"}, "notes": ["A learned potential took the relaxation's first steps, and DFT finished it. No distortion of lower symmetry was looked for, except any that an order of spins or orbitals brings, so the crystal may be unstable against one.", "The hull is built from a list of measured and predicted phases of these elements, in the same method. Most of those were relaxed by a learned potential and then loosely by DFT, which in a few left the potential's cell as it was.", "The states at the Fermi level are averaged over about 0.1 eV.", "A label such as Ba1 counts that element's sites, in the structure's order.", "Our list of phases has no other structure of this formula, so none was compared."], "values": {"formation_energy_eV_per_atom": -2.041, "energy_above_hull_meV_per_atom": 0, "cohesive_energy_eV_per_atom": 4.25, "band_gap_eV": 0.0, "states_at_fermi_level_per_eV_per_atom": 0.29, "unenhanced_sommerfeld_coefficient_mJ_per_K2_per_mol_of_atoms": 0.69, "density_g_per_cm3": 4.9, "volume_Å3_per_atom": 36.53, "magnetic_order": "none", "dimensions_of_bonding": 3, "is_polar": false, "nearest_neighbours_Å": {"Ba–As": 3.19, "Ba–Se": 3.25, "Ba–Br": 3.39}, "neighbours": {"Ba1": "1 As at 3.19 Å, 2 Se at 3.25 Å and 3 Br (2 at 3.40 and 1 at 3.44 Å) [BaAsSe₂Br₃ octahedron, angles 87 to 94°]", "Ba2": "2 As at 3.21 Å, 1 Se at 3.25 Å and 3 Br (1 at 3.39 and 2 at 3.43 Å) [BaAs₂SeBr₃ octahedron, angles 87 to 94°]", "As": "6 Ba (2 at 3.19 and 4 at 3.21 Å)", "Se": "6 Ba at 3.25 Å", "Br1": "6 Ba (2 at 3.39 and 4 at 3.40 Å)", "Br2": "6 Ba (4 at 3.43 and 2 at 3.44 Å)"}, "lowest_mixture_of_other_formulas": [{"formula": "Ba6As2SeBr3", "space_group": "C2/m", "share_of_atoms": 0.75, "formation_energy_eV_per_atom": -1.998, "structure_is_from": "Alexandria"}, {"formula": "Ba6Se5Br", "space_group": "C2/m", "share_of_atoms": 0.15, "formation_energy_eV_per_atom": -2.335, "structure_is_from": "Alexandria"}, {"formula": "BaBr2", "space_group": "Pnma", "share_of_atoms": 0.075, "formation_energy_eV_per_atom": -2.556, "structure_is_from": "the Materials Project"}, {"formula": "Ba", "share_of_atoms": 0.025}], "energy_above_that_mixture_meV_per_atom": -1}, "structure": {"cell": {"a": 8.139, "b": 4.707, "c": 8.098, "beta": 109.59}, "sites": [["Ba", "2m", 0.2521, 0, 0.7708], ["Ba", "2n", 0.2385, 0.5, 0.2282], ["As", "1a", 0, 0, 0], ["Se", "1e", 0.5, 0.5, 0], ["Br", "1f", 0, 0.5, 0.5], ["Br", "1g", 0.5, 0, 0.5]], "relaxed_in": "r²SCAN+rVV10", "before_relaxation": {"source": "a calculated one from the Alexandria database", "space_group": "P2/m", "cell": {"a": 8.229, "b": 4.759, "c": 8.284, "beta": 109.36}, "sites": [["Ba", "2m", 0.2529, 0, 0.7748], ["Ba", "2n", 0.2367, 0.5, 0.2246], ["As", "1a", 0, 0, 0], ["Se", "1e", 0.5, 0.5, 0], ["Br", "1f", 0, 0.5, 0.5], ["Br", "1g", 0.5, 0, 0.5]]}}, "notes_on_the_results": {"notes": ["Through its 1 As, 2 Se and 3 Br, Ba1 shares edges with 12 Ba, and corners with 6 Ba (Ba–As/Se/Br–Ba 180°). Through its 2 As, 1 Se and 3 Br, Ba2 shares edges with 12 Ba, and corners with 6 Ba (Ba–As/Se/Br–Ba 180°).", "The formation energy is relative to bcc Ba, grey As, trigonal Se and solid Br₂.", "No moments survive from a start with parallel spins. The first, coarse run had moments, which died in the relaxation."], "on_the_method": {"known_error": "On compounds with a large volume per atom in our tests, it missed measured formation enthalpies by 0.06 eV per atom and volumes by 1.7% on average. Its competing phases and elements may have used any of our builds. Put on one zero, their energies agreed within 0.13 meV per atom in nine of ten, but about one magnetic run in fifty ended in another state."}}, "run_times": {"relaxation_and_ground_state": ["The learned potential PET-MAD, first guess at the structure, which DFT may not use (8 atoms): 13 s on 4 vCPUs (AMD EPYC).", "r²SCAN+rVV10 single point, 2 runs (8 atoms): 12 s (120 k-points, light settings) and 24 s (32 k-points, spin-polarised) on 4 vCPUs (Intel Xeon).", "r²SCAN+rVV10 single point (8 atoms, 120 k-points, spin-polarised, light settings): 7 s on 16 vCPUs (Intel Xeon).", "r²SCAN+rVV10 relaxation, 3 runs (8 atoms): from 18 s (324 k-points, 4 steps) to 22 s (120 k-points, spin-polarised, 6 steps) on 16 vCPUs (Intel Xeon), summing to 60 s.", "r²SCAN+rVV10 single point with band energies (8 atoms, 144 k-points, bands at 236 k-points): 16 s on 16 vCPUs (Intel Xeon).", "Together these used 25 vCPU-minutes."]}}